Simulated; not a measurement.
{"formula": "GdRuC2", "space_group": "Cmcm", "property": "optical response and colour of a metal", "method": {"name": "r²SCAN", "program": "dft", "known_error": "In our tests on 21 metals, its reflectance near 633 nm missed the measured one by 4 percentage points in the median, but by 19 to 28 in copper, TiN and AuAl₂, and in an earlier test by 38 in VN."}, "notes": ["The spectrum is that of independent particles, without local fields or spin–orbit coupling. The free electrons' damping isn't calculated, but taken as 0.1 eV. The transitions between bands are smeared by 0.1 eV, and their lifetimes, which would smooth peaks and dips, are left out.", "A reflectance is a flat surface's at normal incidence, and the colour is that of its mirror reflection in daylight. They and ε are means over polarisations. The film is free-standing and has that mean ε, and the sunlight is AM1.5G. The sphere is far smaller than the wavelength, and a value for a range is a mean over photon energy.", "These are the figures of the magnetic order that is given, and can change much with that order. The plasma energy and colour can be far off if the moments are false. r²SCAN misplaces the f levels of Gd, so the transitions from or to them are unreliable.", "The lowest plasmon is taken as the first energy at which ε₁ rises through zero with an ε₂ under 2, or under 5 if that zero is sharp. The strongest peak of energy loss can lie far higher. Over 8 eV ε₁ often grazes zero, so the plasmon can be many eV wide, and another zero could have counted. Its energy hasn't been tested against measurement.", "The remaining notes are on the crystal's structure and ground state.", "r²SCAN can choose the wrong magnetic order in a metal."], "caution": "The crystal's structure or ground state is in some doubt; see the notes after the results.", "values": {"unscreened_plasma_energy_of_free_electrons_eV": 4.01, "least_unscreened_plasma_energy_over_polarisations_eV": 1.71, "polarisation_of_plasmon_and_onset": "along a", "lowest_plasmon_eV": 14.66, "interband_onset_eV": null, "reflectance_percent": {"450 nm": 46, "550 nm": 49, "633 nm": 45, "650 nm": 45}, "permittivity_at_633_nm": {"ε1": 4.1, "ε2": 17}, "interband_ε2": {"0.5 eV": 15, "0.75 eV": 17, "1 eV": 19, "1.25 eV": 23, "1.5 eV": 24, "2 eV": 17, "3 eV": 12, "5 eV": 8.2}, "colour_CIELAB": {"L*": 75, "a*": -3, "b*": 2, "C*": 3}, "sunlight_absorbed_by_an_opaque_piece_percent": 50, "daylight_through_a_10_nm_film_percent": 27, "width_of_hyperbolic_range_eV": 0.15, "absorption_of_a_small_sphere_in_water_um2_per_um3": {"400 to 700 nm": 12, "700 to 1350 nm": 5.3}, "mean_interband_ε2_from_800_to_2500_nm": 20}, "structure": {"cell": {"a": 4.363, "b": 9.297, "c": 5.2}, "sites": [["Gd", "4c", 0, 0.3175, 0.25], ["Ru", "4a", 0, 0, 0], ["C", "8g", 0.1569, 0.5853, 0.25]], "relaxed_in": "r²SCAN", "starting_structure": "a calculated one from the Materials Project"}, "ground_state": {"method": "r²SCAN", "program": "dft", "energy_above_hull_meV_per_atom": 32, "magnetic_order": "ferrimagnetic", "kind_of_order_is_decided_in_this_method": false}, "notes_on_the_results": {"notes": ["The free electrons' plasma energy is 4.01 eV (5.2 along a, 1.7 along b and 4.2 along c). The plasmon is given for light polarised along a, where the crystal conducts best. That polarisation's ε₁ first rises through zero at 0.78 eV, but with an ε₂ of 22 that is too damped to count as a plasmon. The lowest zero that is sharp, or has little loss, is the plasmon at 14.66 eV.", "Up to 8 eV, the mean ε₂ of the transitions between bands has a local peak of 26 at 1.4 eV. For light polarised along a, the ε₂ of the transitions between bands is already over 1 at 0.3 eV, the lowest energy that is looked at, so no onset is given. A clear window, in which it stays under 1 just above the plasmon, is looked for only where the plasmon lies under 5 eV.", "At 633 nm, by axis, ε is −4.2 + 34i along a, 12 + 6.5i along b and 4.1 + 10i along c. Depending on the polarisation, it reflects 64% along a, 35% along b and 38% along c, a contrast of 29 points.", "The absorption of a small sphere of it in water has no strong, clear peak between 0.5 and 5 eV, but rises to 51 μm² per μm³ by 5 eV. The sphere's plasmon needs ε₁ near −3.5 and a small ε₂.", "From 0.48 eV to 0.63 eV the crystal is hyperbolic: ε₁ is negative for one polarisation and positive for another, and in both larger in size than ε₂. The loss matters least at 0.56 eV, where ε is −43 + 27i along a, 11 + 7.0i along b and −29 + 38i along c. Its lower end is set by the positive ε₁, and just beyond it ε is 6.2 + 6.4i along b. Its upper end is set by the negative ε₁, and just beyond it ε is −23 + 24i along a.", "The remaining notes are on the crystal's structure and ground state.", "Learned potentials relaxed some other structures of this formula and put them higher, and DFT didn't calculate them, so one may still be lower.", "The magnetic order is undecided, since the lowest states are too close to rank with confidence."]}, "run_times": {"this_property": ["r²SCAN single point with independent-particle optics (8 atoms, 864 k-points, 68 empty bands, spin-polarised): 9.9 min on 16 vCPUs (AMD EPYC)."]}}